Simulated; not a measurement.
{"formula": "TiPtSn", "space_group": "F-43m", "property": "the formation energy and the cohesive energy", "method": {"name": "the RPA on formation and cohesion, starting from the crystal as relaxed in r²SCAN", "program": "VASP 6.6.1", "as_run": ["VASP calculated the energy by the RPA, with exact exchange, on r²SCAN's orbitals, for the structure that r²SCAN relaxed, and moved no atom."], "by_quantity": ["formation energy: RPA; from hcp Ti and white Sn", "cohesive energy: RPA"], "in_general": "Exact exchange plus correlation in the random-phase approximation (RPA), on r²SCAN's orbitals, for the relaxed crystal, its elements and most free atoms, without vibrations. It takes metals and magnets. In our tests it missed 41 measured formation enthalpies by 0.05 eV per atom on average, and r²SCAN by 0.07. Twelve light insulators' cohesive energies were 0.1 to 0.4 eV per atom below the measurements in Goldzak et al. (2022). VASP gives the exchange and correlation energies. In a second check, our DFT code repeats them for the crystal and most elements, but no free atom. Our own scripts combine and extrapolate runs with several cutoffs, k-meshes, boxes and frozen cores.", "caveats": ["The error is judged from the changes with the k-mesh and from tests against a second program. The cohesive energy's error also has an allowance for the free atoms, which is largest, and partly a guess, for an open d shell. Both errors leave out the RPA's own error.", "The RPA's orbitals, r²SCAN's and not PBEsol's, were chosen here partly because they matched measured energies and volumes slightly better, in tests that may have included this crystal."]}, "notes": ["VASP calculated the energy by the RPA, with exact exchange, on r²SCAN's orbitals, for the structure that r²SCAN relaxed, and moved no atom.", "The error is judged from the changes with the k-mesh and from tests against a second program. The cohesive energy's error also has an allowance for the free atoms, which is largest, and partly a guess, for an open d shell. Both errors leave out the RPA's own error. Between two forms of one formula the elements cancel, which usually leaves an error of 0.01 to 0.025 eV per atom. The calculations went as far as 125 k-points for TiPtSn."], "structure": {"cell": {"a": 6.188}, "sites": [["Ti", "4a", 0, 0, 0], ["Pt", "4c", 0.25, 0.25, 0.25], ["Sn", "4b", 0.5, 0.5, 0.5]], "relaxed_in": "r²SCAN", "starting_structure": "a measured one from the Crystallography Open Database"}, "values": {"formation_energy_by_the_RPA_in_eV_per_atom": "-0.91 (from hcp Ti and white Sn)", "cohesive_energy_by_the_RPA_in_eV_per_atom": 5.39}, "notes_on_the_results": {"notes": ["Formation energy by the RPA: −0.91 ± 0.03 eV per atom, from hcp Ti (space group P6_3/mmc), fcc Pt (space group Fm-3m) and white Sn (space group I4_1/amd), whose energies were found beforehand. Solid Ti, Pt and Sn are as r²SCAN+rVV10 relaxed them.", "r²SCAN itself gives a formation energy of −0.935 eV per atom, from ω-Ti (space group P6/mmm, lower in r²SCAN than its usual form) and grey Sn (space group Fd-3m). From the RPA's forms of the elements it would give about −0.98.", "Cohesive energy by the RPA: 5.39 ± 0.23 eV per atom, from free atoms, without zero-point motion. For comparison, it gives 4.6 ± 0.6 for hcp Ti, 5.6 ± 0.3 for fcc Pt and 3.28 for white Sn, in eV per atom.", "r²SCAN itself gives a cohesive energy of 5.48 eV per atom. On the same structure as the RPA, exact exchange alone gives 1.3 eV per atom. All of these leave out spin–orbit coupling, which lowers a free atom of Pt or Sn, whose shell is open. That alone would make a measured cohesive energy lower, by up to about 0.29 eV per atom."], "on_the_method": {"uncertainty_of_the_calculation": {"formation energy": "0.03 eV per atom", "cohesive energy": "0.23 eV per atom"}}}, "run_times": {"this_calculation": ["Choice of k-meshes: 2 s on 4 vCPUs (AMD EPYC).", "VASP, r²SCAN ground state, 4 runs (3 atoms): from 19 s (5×5×5 k-mesh) to 37 s (864 k-points) on 16 vCPUs, summing to 98 s.", "VASP, RPA@r²SCAN total energy with its ground state (3 atoms, 3×3×3 k-mesh, 460 eV cutoff, all bands, 307 eV response cutoff): 5.9 min on 16 vCPUs (AMD EPYC).", "VASP, EXX@r²SCAN energy with its ground state, 2 runs (3 atoms, 3×3×3 k-mesh): 22 to 26 s each on 16 vCPUs.", "VASP, RPA@r²SCAN total energy at reduced cutoffs with its ground state, 3 runs (3 atoms, 380 eV cutoff, bands to 220 eV, 150 eV response cutoff): from 64 s (3×3×3 k-mesh) to 6.2 min (5×5×5 k-mesh) on 16 vCPUs (Intel Xeon), summing to 10 min.", "Together these used 5.0 vCPU-hours."]}}